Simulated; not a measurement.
{"formula": "CH6N2", "space_group": "P2_1/c", "property": "effective masses", "method": {"name": "r²SCAN+rVV10 without spin–orbit coupling or phonons, as the bare bands' conductivity masses, averaged over each edge's carriers at 300 K", "program": "The DFT code and BoltzTraP2 26.3.1", "known_error": "We have no test on crystals of molecules, whose masses depend strongly on the functional, and whose real carriers often hop as small polarons."}, "notes": ["A carrier's mass is the harmonic mean over directions.", "The distance to the next band is the least at one k-point, among the states within 0.1 eV of the edge.", "Values are capped at 50 mₑ. A heavier mass is only rough, and the interpolation's noise can make it far too light.", "Coordinates of k are in the reciprocal axes of the conventional cell.", "The remaining notes are on the crystal's structure and ground state.", "In a crystal of molecules, the gap in r²SCAN+rVV10 was typically 35 to 45% narrower than by G₀W₀ in our tests."], "structure": {"cell": {"a": 9.815, "b": 3.805, "c": 7.447, "beta": 107.51}, "sites": [["C", "4e", 0.1599, 0.0467, 0.4633], ["H", "4e", 0.0952, 0.6044, 0.8429], ["H", "4e", 0.1133, 0.1888, 0.9564], ["H", "4e", 0.1531, 0.5788, 0.0925], ["H", "4e", 0.3134, 0.1342, 0.3333], ["H", "4e", 0.3746, -0.0363, 0.0561], ["H", "4e", 0.4933, 0.2221, 0.63], ["N", "4e", 0.3071, 0.0478, 0.4612], ["N", "4e", 0.3884, 0.2178, 0.1062]], "relaxed_in": "r²SCAN+rVV10", "starting_structure": "a measured one from the Crystallography Open Database"}, "values": {"electron_mass_mₑ": 1.2, "electron_masses_by_direction_mₑ": {"along b": 0.78, "along c": 0.83, "normal to the bc plane": "over 50"}, "electron_density_of_states_mass_mₑ": 1.9, "effective_density_of_conduction_states_at_300_K_per_cm3": 6.5e+19, "conduction_bottom_at": "zone-boundary point k = (0.5, 0, 0)", "distance_to_the_next_conduction_band_eV": 0.61, "hole_mass_mₑ": 2.7, "hole_masses_by_direction_mₑ": {"along b": 1.4, "at 2° from c": 2.8, "at 2° from the normal to the bc plane": 22}, "hole_density_of_states_mass_mₑ": 5.4, "effective_density_of_valence_states_at_300_K_per_cm3": 3.1e+20, "valence_top_at": "near k = (0, 0.46, 0)", "distance_to_the_next_valence_band_eV": 0.0}, "ground_state": {"method": "r²SCAN+rVV10", "program": "dft", "energy_above_hull_meV_per_atom": 218, "magnetic_order": "none"}, "notes_on_the_results": {"notes": ["Electrons, whose edge lies at the zone-boundary point k = (0.5, 0, 0): 0.78 mₑ along b, 0.83 along c and 59 normal to the bc plane, with a harmonic mean of 1.20. Their density-of-states mass, with all bands and valleys, is 1.89 mₑ. At the edge's own wavevector, the next band lies 0.68 eV higher. Among the states within 0.1 eV of the edge, that vertical distance falls to about 0.61 eV.", "The remaining notes are on the crystal's structure and ground state.", "Its volume ends 8% smaller than in the measured structure from which it began. The calculation leaves out thermal and zero-point expansion."]}, "run_times": {"this_property": ["r²SCAN+rVV10 single point with band energies, 7 runs (36 atoms, 36 k-points): from 4 s (bands at 1 k-point) to 15 s (bands at 277 k-points) on 16 vCPUs (AMD EPYC), summing to 72 s.", "BoltzTraP2, band interpolation and Boltzmann transport (36 atoms, 5 bands, 688 irreducible k-points): 27 s on 4 vCPUs (AMD EPYC).", "Together these used 21 vCPU-minutes."]}}